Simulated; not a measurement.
{"formula": "AlP", "space_group": "F-43m", "property": "a dopant's or impurity's charge states, levels and formation energy", "of": {"defect": "Sb on Al's site"}, "series": ["Guests on Al's site in AlP (F-43m)", "Sb on Al's site in different crystals"], "results": {"r²SCAN": {"method": {"name": "r²SCAN supercell at one k-point, searched from several starting structures in PBEsol, corrected for its size, and set against HSE06's band edges, with the energies of the states that are stable or nearly so from a larger supercell of 128 atoms", "program": "VASP 6.6.1 for the supercells and the alignment of the band edges, and our DFT code for the host's permittivities, gap in HSE06 and competing phases, with our own scripts for the search, the relaxations and the size correction", "known_error": "As it's run here, against 16 measured levels of s and p elements on a site (12 in Si or Ge), this method was 0.09 eV off on average, or 7% of the gap (34% at worst), where guessing mid-gap is 31% off. That passed our mark. It gave no value for 2 more. The tests of the method as it's run here weren't blind: the calculation, and our rules for which values count, were refined after results on those cases had been seen, though nothing was fitted to them. Formation energies were checked only for 8 interstitial 3d metals in Si, and were 0.43 eV (16%) from measured ones on average, and mostly too low.", "formation_energies": "They are VASP's, all shifted by under 0.01 eV, which is our DFT code's difference from it on single points at a charge of +2, each with its own elements. That is because VASP's PAW files here are lighter."}, "values": {"host_band_gap_in_HSE06_eV": 2.28, "stable_charges": [2, 1, 0], "transition_levels": [{"charges": "+2/+1", "above_valence_band_eV": 1.21, "below_conduction_band_eV": 1.07}, {"charges": "+1/0", "above_valence_band_eV": 1.73, "below_conduction_band_eV": 0.55}], "formation_energy_with_fermi_level_at_valence_band_top_eV": {"+2": -0.88, "+1": 0.33, "0": 2.06, "-1": 4.55, "-2": 7.48}, "formation_energy_with_fermi_level_in_mid_gap_eV": 1.4, "growth_for_these_energies": {"favours_the_defect": "most", "chemical_potentials_from_elements_at_0_K_eV": {"Sb": 0.0, "Al": -1.49}, "in_equilibrium_with": ["elemental P", "elemental Sb"]}, "unpaired_electrons": {"+2": 0, "+1": 1, "0": 0}}, "bader_charges": {"method": "Bader's partition of r²SCAN's density in our DFT code, on VASP's structures and spins, in units of e. They are usually much smaller than formal charges.", "by_the_cell's_charge": {"+2": {"guest": 0.86, "atom_that_it_replaces": 2.21, "nearest_neighbours": [{"element": "P", "count": 4, "mean_charge": -1.57, "in_the_perfect_crystal": -2.21}]}, "+1": {"guest": 0.79, "atom_that_it_replaces": 2.21, "nearest_neighbours": [{"element": "P", "count": 4, "mean_charge": -1.71, "in_the_perfect_crystal": -2.21}]}, "0": {"guest": 0.75, "atom_that_it_replaces": 2.21, "nearest_neighbours": [{"element": "P", "count": 4, "mean_charge": -1.84, "in_the_perfect_crystal": -2.21}]}}}, "second_code": {"method": "Our DFT code repeated the stable states in r²SCAN as single points on VASP's structures and spins, with its own PAW files and its own energies of the elements. It then searched each for a lower electronic state, with the spin free and the atoms held. The structures, the band edges, any change in a larger supercell and any hydrogen-like estimate are taken from the first calculation, so those aren't checked.", "levels_above_valence_band": {"(+2/+1)": {"VASP_eV": 1.21, "dft_eV": 1.22, "difference_as_percent_of_the_gap": 0.6}, "(+1/0)": {"VASP_eV": 1.73, "dft_eV": 1.72, "difference_as_percent_of_the_gap": -0.4}}, "formation_energy_from_the_elements_in_mid_gap": {"VASP_eV": 2.89, "dft_eV": 2.89, "difference_as_percent": 0.0}, "search_by_charge": {"+2": "It found no state more than 0.05 eV lower.", "+1": "It found no state more than 0.05 eV lower.", "0": "It found no state more than 0.05 eV lower."}}, "g0w0": {"method": "Our DFT code ran G₀W₀ from r²SCAN, without spin–orbit coupling, on the host's own cell, with a k-mesh of 4×4×4, and on the defect's closed shells, with the supercell's 54 sites and one k-point. A closed shell's quasiparticle gives the level with the atoms held, and our own code corrects that for the cell's size, taking its charge as a point. VASP's energy of the relaxation that follows is added where an electron leaves, and subtracted where one arrives. A level that takes several electrons at once is the mean of its steps. These levels weren't converged in the cell's size or checked against measurements, and a d or f level can depend strongly on the functional from which G₀W₀ starts.", "host's_gap_eV": 2.67, "levels": {"(+2/+1)": {"r²SCAN's_level_as_percent_of_HSE06's_gap": 53, "G₀W₀'s_level_above_its_valence_band_eV": 1.37, "as_percent_of_its_gap": 51, "steps": [{"from_charge": 2, "to_charge": 1, "G₀W₀'s_level_with_the_atoms_held_eV": 1.64, "r²SCAN's_relaxation_energy_eV": 0.3, "change_in_a_larger_supercell_eV": 0.03}]}, "(+1/0)": {"r²SCAN's_level_as_percent_of_HSE06's_gap": 76, "G₀W₀'s_level_above_its_valence_band_eV": 1.89, "as_percent_of_its_gap": 71, "steps": [{"from_charge": 0, "to_charge": 1, "G₀W₀'s_level_with_the_atoms_held_eV": 1.41, "r²SCAN's_relaxation_energy_eV": 0.43, "change_in_a_larger_supercell_eV": 0.04}]}}}}, "HSE06": {"method": {"name": "HSE06 supercell at one k-point, with the atoms relaxed from where r²SCAN left them after a search in PBEsol, and corrected for its size, with r²SCAN's changes of energy in a larger supercell of 128 atoms", "program": "Our DFT code, after the semilocal runs in VASP 6.6.1, with our own scripts for the search, the relaxations and the size correction", "known_error": "As it's run here, against 18 measured levels of s and p elements on a site (13 in Si or Ge), this method was 0.08 eV off on average, or 9% of the gap (36% at worst), and mostly too high, where guessing mid-gap is 32% off. That passed our mark. The tests of the method as it's run here weren't blind: the calculation, and our rules for which values count, were refined after results on those cases had been seen, though nothing was fitted to them."}, "values": {"host_band_gap_eV": 2.28, "stable_charges": [2, 1, 0], "transition_levels": [{"charges": "+2/+1", "above_valence_band_eV": 1.27, "below_conduction_band_eV": 1.01}, {"charges": "+1/0", "above_valence_band_eV": 1.68, "below_conduction_band_eV": 0.6}], "capture_of_a_carrier": {"charge_before": 1, "captures": "hole", "zero_phonon_line_eV": 1.27, "relaxation_energy_eV": 0.34, "mean_phonon_energy_meV": 41, "huang_rhys_factor": 8.3, "classical_barrier_to_nonradiative_capture_eV": 0.63, "emission_peak_if_radiative_eV": 0.93, "emission_width_at_300_K_eV": 0.34}}}, "DD-RSH-CAM": {"method": {"name": "DD-RSH-CAM supercell at one k-point, with the atoms relaxed from where r²SCAN left them after a search in PBEsol, and corrected for its size, with r²SCAN's changes of energy in a larger supercell of 128 atoms", "program": "Our DFT code, after the semilocal runs in VASP 6.6.1, with our own scripts for the search, the relaxations and the size correction", "known_error": "As it's run here, against 16 measured levels of s and p elements on a site (13 in Si or Ge), this method was 0.10 eV off on average, or 10% of the gap (42% at worst), and mostly too high, where guessing mid-gap is 31% off. That passed our mark. It gave no value for 2 more. The tests of the method as it's run here weren't blind: the calculation, and our rules for which values count, were refined after results on those cases had been seen, though nothing was fitted to them."}, "values": {"host_band_gap_eV": 2.49, "stable_charges": [2, 1, 0], "transition_levels": [{"charges": "+2/+1", "above_valence_band_eV": 1.41, "below_conduction_band_eV": 1.08}, {"charges": "+1/0", "above_valence_band_eV": 1.81, "below_conduction_band_eV": 0.68}], "capture_of_a_carrier": {"charge_before": 1, "captures": "hole", "zero_phonon_line_eV": 1.41, "relaxation_energy_eV": 0.35, "mean_phonon_energy_meV": 41, "huang_rhys_factor": 8.4, "classical_barrier_to_nonradiative_capture_eV": 0.81, "emission_peak_if_radiative_eV": 1.06, "emission_width_at_300_K_eV": 0.35}}}}, "formation_energy_from_the_elements_in_mid_gap": {"about": "The guest comes from its element at 0 K, and any atom that it replaces returns to its own, so no compound limits their chemical potentials. The Fermi level is in the middle of HSE06's gap, and each method has its own lowest charge there. The elements have r²SCAN's structures and magnetic orders in each method, but for weak moments and moves worth under 0.05 eV, and any change that r²SCAN found in a larger supercell is added in each. Unless it's noted otherwise, the r²SCAN and rev-vdW-DF2 values are VASP's, shifted by our DFT code's difference from it on single points in r²SCAN. The HSE06 value comes from the same code and supercells as its levels, with no dispersion forces. The rev-vdW-DF2 value comes from single points in VASP on r²SCAN's structures and spins, at each charge within 0.5 eV of the lowest in r²SCAN. HSE06's and rev-vdW-DF2's formation energies haven't been checked against measurements. The charge in mid-gap is +2 in r²SCAN, +2 in HSE06, +1 in rev-vdW-DF2.", "r²SCAN": {"program": "VASP, shifted towards our DFT code", "charge": 2, "energy_eV": 2.89}, "HSE06": {"program": "our DFT code", "charge": 2, "energy_eV": 2.88, "by_charge_with_fermi_level_at_valence_band_top_eV": {"+2": 0.6, "+1": 1.87, "0": 3.55}}, "rev-vdW-DF2": {"program": "VASP, shifted towards our DFT code", "charge": 1, "energy_eV": 2.88}, "agreement": {"on_the_sign": "they agree", "spread_eV": 0.01, "spread_as_percent_of_the_mean_size": 0}}, "explaining_quantities": {"about": "These are for the first supercell, and the charges that came out stable, except those whose energy is only an estimate. Each functional relaxes from the last one's structure, and stops once it's predicted to gain under 8 meV more (16 in r²SCAN, after its first step), so distances may be a few hundredths of an Å off its own minimum, or still the last one's. One k-point can split bonds that should be equal, by as much as 6% for a soft centre in a narrow gap, and so a splitting of that size doesn't show a real distortion. A guest's move off its site may be false too. Orbitals are Kohn–Sham ones at the supercell's one k-point, which misses the band edges, and count from that functional's own valence-band top with no correction for the cell's charge, so they aren't transition levels. The nearest atoms needn't all be bonded.", "host_band_edges_on_r²SCAN's_structure_with_the_mean_potentials_aligned": {"r²SCAN": {"valence_band_top_eV": 0.0, "conduction_band_bottom_eV": 1.93}, "HSE06": {"valence_band_top_eV": -0.3, "conduction_band_bottom_eV": 1.98}}, "host_static_permittivity_in_r²SCAN_principal_values": [9.5, 9.5, 9.5], "r²SCAN": {"moments_and_shares": "within VASP's atomic spheres", "nearest_atoms_of_the_replaced_atom_Å": {"P": [2.37, 2.37, 2.37, 2.37]}, "by_charge": {"+2": {"no_atom_moved_in_this_functional": true, "nearest_atoms_Å": {"P": [2.5, 2.51, 2.52, 2.52]}, "guest_off_its_site_Å": 0.05, "largest_move_of_a_host_atom_Å": 0.18, "the_cell's_moment_μB": 0, "highest_filled_orbital": {"eV": -0.18, "percent_on_the_guest": 0}, "lowest_empty_orbital": {"eV": 1.53, "percent_on_the_guest": 30}}, "+1": {"no_atom_moved_in_this_functional": true, "nearest_atoms_Å": {"P": [2.56, 2.56, 2.58, 2.58]}, "guest_off_its_site_Å": 0.07, "largest_move_of_a_host_atom_Å": 0.24, "the_cell's_moment_μB": 1, "moment_on_the_guest_μB": 0.11, "highest_filled_orbital": {"eV": 1.22, "percent_on_the_guest": 29}, "lowest_empty_orbital": {"eV": 1.74, "percent_on_the_guest": 29}}, "0": {"no_atom_moved_in_this_functional": true, "nearest_atoms_Å": {"P": [2.58, 2.61, 2.61, 2.65]}, "largest_move_of_a_host_atom_Å": 0.37, "the_cell's_moment_μB": 0, "highest_filled_orbital": {"eV": 1.23, "percent_on_the_guest": 28}, "lowest_empty_orbital": {"eV": 2.31, "percent_on_the_guest": 34}}}}, "HSE06": {"moments_and_shares": "Hirshfeld's and Voronoi's, in our DFT code", "nearest_atoms_of_the_replaced_atom_Å": {"P": [2.37, 2.37, 2.37, 2.37]}, "by_charge": {"+2": {"nearest_atoms_Å": {"P": [2.48, 2.48, 2.49, 2.49]}, "guest_off_its_site_Å": 0.04, "largest_move_of_a_host_atom_Å": 0.15, "the_cell's_moment_μB": 0, "highest_filled_orbital": {"eV": -0.23, "percent_on_the_guest": 0}, "lowest_empty_orbital": {"eV": 2.11, "percent_on_the_guest": 16}}, "+1": {"nearest_atoms_Å": {"P": [2.54, 2.54, 2.57, 2.57]}, "guest_off_its_site_Å": 0.09, "largest_move_of_a_host_atom_Å": 0.24, "the_cell's_moment_μB": 1, "moment_on_the_guest_μB": 0.15, "highest_filled_orbital": {"eV": 1.37, "percent_on_the_guest": 17}, "lowest_empty_orbital": {"eV": 2.2, "percent_on_the_guest": 15}}, "0": {"nearest_atoms_Å": {"P": [2.56, 2.6, 2.61, 2.64]}, "largest_move_of_a_host_atom_Å": 0.37, "the_cell's_moment_μB": 0, "highest_filled_orbital": {"eV": 1.31, "percent_on_the_guest": 18}, "lowest_empty_orbital": {"eV": 2.73, "percent_on_the_guest": 14}}}}, "DD-RSH-CAM": {"moments_and_shares": "Hirshfeld's and Voronoi's, in our DFT code", "nearest_atoms_of_the_replaced_atom_Å": {"P": [2.37, 2.37, 2.37, 2.37]}, "by_charge": {"+2": {"nearest_atoms_Å": {"P": [2.48, 2.48, 2.49, 2.5]}, "guest_off_its_site_Å": 0.04, "largest_move_of_a_host_atom_Å": 0.15, "the_cell's_moment_μB": 0, "highest_filled_orbital": {"eV": -0.24, "percent_on_the_guest": 0}, "lowest_empty_orbital": {"eV": 2.36, "percent_on_the_guest": 15}}, "+1": {"nearest_atoms_Å": {"P": [2.54, 2.54, 2.57, 2.57]}, "guest_off_its_site_Å": 0.09, "largest_move_of_a_host_atom_Å": 0.25, "the_cell's_moment_μB": 1, "moment_on_the_guest_μB": 0.15, "highest_filled_orbital": {"eV": 1.38, "percent_on_the_guest": 17}, "lowest_empty_orbital": {"eV": 2.45, "percent_on_the_guest": 15}}, "0": {"nearest_atoms_Å": {"P": [2.56, 2.6, 2.6, 2.64]}, "largest_move_of_a_host_atom_Å": 0.36, "the_cell's_moment_μB": 0, "highest_filled_orbital": {"eV": 1.32, "percent_on_the_guest": 18}, "lowest_empty_orbital": {"eV": 2.95, "percent_on_the_guest": 13}}}}}, "structure": {"host": {"relaxed_in": "r²SCAN", "relaxed_by": "our DFT code", "cell": {"a": 5.478}, "sites": [["Al", "4a", 0, 0, 0], ["P", "4c", 0.25, 0.25, 0.25]], "starting_structure": "a measured one from the Crystallography Open Database"}, "defect_in_r²SCAN": {"supercell_vectors_Å": [[-8.218, 0.0, 8.218], [0.0, 8.218, 8.218], [-8.218, 8.218, 0.0]], "the_16_nearest_atoms_from_the_guest_by_charge_Å": {"+2": [["P", 1.43, -1.49, -1.42], ["P", -1.41, -1.49, 1.44], ["P", 1.48, 1.4, 1.48], ["P", -1.47, 1.42, -1.48], ["Al", -2.79, 2.74, 0.05], ["Al", -0.04, 2.74, 2.8], ["Al", 0.05, 2.75, -2.79], ["Al", 2.8, 2.74, -0.03], ["Al", -2.76, -0.01, 2.78], ["Al", 2.78, -0.01, -2.77], ["Al", -2.79, -0.11, -2.79], ["Al", -2.77, -2.82, -0.05], ["Al", -0.05, -2.82, -2.77], ["Al", 2.8, -0.11, 2.8], ["Al", 2.78, -2.83, 0.07], ["Al", 0.07, -2.83, 2.78]], "+1": [["P", -1.47, 1.49, -1.47], ["P", 1.44, 1.55, 1.44], ["P", 1.48, -1.42, -1.56], ["P", -1.56, -1.42, 1.48], ["Al", 2.75, -2.72, -0.02], ["Al", -0.02, -2.72, 2.74], ["Al", 2.74, 0.02, 2.74], ["Al", -0.05, -2.72, -2.82], ["Al", -2.82, -2.72, -0.05], ["Al", -0.07, 2.83, 2.74], ["Al", 2.74, 2.83, -0.07], ["Al", -2.83, 0.08, 2.75], ["Al", -2.79, 0.01, -2.79], ["Al", 2.75, 0.08, -2.83], ["Al", -2.79, 2.81, 0.0], ["Al", 0.01, 2.81, -2.8]], "0": [["P", 1.23, 1.91, 1.23], ["P", 1.28, -1.18, -1.95], ["P", -1.95, -1.18, 1.28], ["P", -1.53, 1.53, -1.53], ["Al", -0.35, -2.45, 2.49], ["Al", 2.49, -2.46, -0.35], ["Al", 2.49, 0.33, 2.49], ["Al", -0.29, -2.47, -3.09], ["Al", -3.1, -2.47, -0.29], ["Al", -0.32, 3.1, 2.49], ["Al", 2.49, 3.1, -0.33], ["P", 1.04, -3.72, 1.03], ["Al", -3.14, 0.35, 2.51], ["Al", 2.51, 0.35, -3.14], ["P", 1.04, -1.03, 3.79], ["P", 3.79, -1.03, 1.04]]}}}, "notes": {"on all the methods": ["Charges from +2 to −2 were calculated, in a supercell of 54 atoms whose images lie 11.6 Å apart. There, at one mean-value k-point, away from Γ, VASP relaxed 48 defect structures with PBEsol, and then, with r²SCAN, the best at each charge that the defect held. A relaxation stops, often at its first step in the second functional, once it is predicted to gain under 4 meV more in the first or 8 meV in the second (16 after its first step), and that gain is counted. One that runs out of steps may have up to 50 meV left. The size correction (after Kumagai and Oba) uses a static permittivity of 9.5. Of the structures in PBEsol, 24 began from random distortions, at charges of +2, +1, 0 and −1. Where PBEsol left other forms near the best there, the lowest few were relaxed in r²SCAN too. Last, five in PBEsol began from the best structure of a nearby charge. That stage found no clearly lower state that is counted.", "Only the nearest neighbours are listed, so longer bonds may be left out.", "Every value leaves out spin–orbit coupling, which in r²SCAN narrows the host's gap by 0.02 eV (1%).", "The host was relaxed with its symmetry kept. On a coarser k-mesh that both codes took, VASP's gap with the supercell's PAW files differs from our DFT code's in HSE06 by +0.004 eV (+0.2%), and in DD-RSH-CAM by +0.014 eV (+0.6%).", "DD-RSH-CAM's share of exact exchange comes from the electronic permittivity in r²SCAN, and wasn't made self-consistent. Fitted to the screening in the random-phase approximation on r²SCAN's bands, its inverse range is 1.23 Å⁻¹.", "The search can still miss a lower structure. In 91 settled defects of a random sample, twelve further random starting structures at each charge that they held lowered the least energy at some Fermi level by over 0.1 eV in 11, in r²SCAN's first supercell. The median of those falls was 0.4 eV (17% of the gap), and the largest 1.9 eV. Counting unstable charges too, 27 of 424 states fell by over 0.1 eV. This record's values include no such further random structures.", "To scale any error here, 0.1 eV is 4.4% of this crystal's gap in HSE06. The tests and other runs of ours that the methods' notes cite mostly used earlier builds of the programs."], "on r²SCAN": ["Aligned by the mean electrostatic potential, HSE06's valence-band top lies 0.30 eV below r²SCAN's, and its conduction-band bottom 0.05 eV above r²SCAN's, whose gap is 1.93 eV with the supercell's settings. Unless it is said below, a deep level stays put while those edges move, so its depth changes by that edge's shift.", "With r²SCAN, VASP also relaxed the states that are stable or nearly so in a larger supercell, of 128 atoms whose images lie 15.5 Å apart, and corrected them likewise. That changed their energies by −0.02 eV at +2, 0.00 eV at +1, +0.05 eV at 0 and −0.04 eV at −1. The results include those changes, while the structures and the relaxation that follows a capture are the first cell's. Any other charge takes the change of the nearest one that was repeated. Counting from the valence-band top, the first cell alone gave (+2/+1) at 1.18 eV; (+1/0) at 1.68 eV.", "No negative state was found to be stable in the gap (though the crossing (0/−1) lies only 0.21 eV inside the conduction band).", "At a charge of +2, it has 4 P at 2.51 Å, where Al had 4 P at 2.37 Å. At a charge of +1, with one unpaired electron and 84% of the atoms' spin on three P and one Sb, it has 4 P at 2.57 Å, where Al had 4 P at 2.37 Å. At a charge of 0, it has 4 P at 2.58 to 2.65 Å, where Al had 4 P at 2.37 Å, and lies 0.5 Å off the site.", "The atoms then move, by 2.0 amu^½ Å in mass-weighted distance, and give 0.31 eV to phonons, so the emission peaks at 0.90 eV. Of that relaxation, 0.05 eV is the correction for the cell's size, mostly for the ions' polarisation beyond it. The motion and its forces are only those within the cell. By the forces that set off that motion, the phonons' mean energy is 41 meV, and so the Huang–Rhys factor is 7.5. That makes the band 0.27 eV wide at half its height in the cold, and 0.33 eV at 300 K. The two states' parabolas cross 0.66 eV up, which is the classical barrier to capture without light. Any error in HSE06's gap passes into these energies. Stiff modes rule the phonons' mean energy, so the Huang–Rhys factor is a lower bound. In our tests of an earlier version of this method in GaN, emission peaks were 0.15 to 0.9 eV too low, or 4 to 26% of its gap.", "With the Fermi level less than 0.44 eV above the valence-band top its energy is below zero, so it would form until it had pushed the Fermi level back.", "The chemical potentials rest on energies at 0 K in r²SCAN, by our DFT code, of the elements, the host and any competing phases, each relaxed within its symmetry and searched for lower magnetic states in small cells. Those phases were picked from lists of known and predicted crystals by earlier calculations and learned potentials' estimates, so one may have been missed. Unmeasured cells that seem to be only the host with a little of the guest weren't counted."], "on HSE06": ["Our DFT code then relaxed the perfect cell and five of the defect's structures in HSE06, on the same lattice. The perfect cell's atoms hardly moved. The valence-band top is the perfect cell's highest level, moved by HSE06's step from its k-point to the true top, and the gap of 2.3 eV is HSE06's by our DFT code.", "At each structure's end our DFT code searched for a lower electronic state, with the net spin free. The atoms were held in that search, so it can miss a state that is lower only once they have moved. For the states that count it found none more than 0.03 eV lower.", "With r²SCAN, VASP also relaxed the states that are stable or nearly so in a larger supercell, of 128 atoms whose images lie 15.5 Å apart, and corrected them likewise. That changed their energies by −0.02 eV at +2, 0.00 eV at +1, +0.05 eV at 0 and −0.04 eV at −1. HSE06 wasn't run in that cell, and its energies at those charges are given the same changes. Any other charge takes the change of the nearest one that was repeated.", "As the Fermi level rises through the gap, the defect's charge goes from +2 to +1, then 0. (+2/+1) lies 1.27 eV above the valence-band top and 1.01 eV below the conduction-band bottom. (+1/0) lies 1.68 eV above the valence-band top and 0.60 eV below the conduction-band bottom. No negative state was found to be stable in the gap (though the crossing (0/−1) lies only 0.20 eV inside the conduction band).", "At a charge of +2, it has 4 P at 2.49 Å, where Al had 4 P at 2.37 Å. At a charge of +1, with one unpaired electron and 63% of the atoms' spin on three P and one Sb, it has 4 P at 2.54 to 2.57 Å, where Al had 4 P at 2.37 Å. At a charge of 0, it has 4 P at 2.56 to 2.64 Å, where Al had 4 P at 2.37 Å, and lies 0.5 Å off the site.", "At a charge of −2 it can rearrange, but the best such structure that was found misses being stable by 0.79 eV where it comes nearest: it has 4 P at 2.60 to 3.04 Å and 2 Al at 3.17 Å, where Al had 4 P at 2.37 Å, and lies 0.9 Å off the site.", "The defect's own relaxation in HSE06 gained 0.01 eV at +2, 0.01 eV at +1, 0.00 eV at 0, 0.01 eV at −1 and 0.02 eV at −2.", "At a charge of +1 the defect can capture a hole from the valence-band top, which frees 1.27 eV. The atoms then move, by 2.1 amu^½ Å in mass-weighted distance, and give 0.34 eV to phonons, so the emission peaks at 0.93 eV. Of that relaxation, 0.05 eV is the correction for the cell's size, mostly for the ions' polarisation beyond it. The motion and its forces are only those within the cell. By the forces that set off that motion, the phonons' mean energy is 41 meV, and so the Huang–Rhys factor is 8.3. That makes the band 0.28 eV wide at half its height in the cold, and 0.34 eV at 300 K. The two states' parabolas cross 0.63 eV up, which is the classical barrier to capture without light. Any error in HSE06's gap passes into these energies. Stiff modes rule the phonons' mean energy, so the Huang–Rhys factor is a lower bound. This hybrid's light, as it's calculated here, wasn't checked against measurement."], "on DD-RSH-CAM": ["Our DFT code then relaxed the perfect cell and five of the defect's structures in DD-RSH-CAM, on the same lattice. The perfect cell's atoms hardly moved. The valence-band top is the perfect cell's highest level, moved by DD-RSH-CAM's step from its k-point to the true top, and the gap of 2.5 eV is DD-RSH-CAM's by our DFT code. DD-RSH-CAM's share of exact exchange falls from 100% at short range to 14% at long range, which is the inverse of the crystal's electronic permittivity, and is half way between at 0.4 Å.", "At each structure's end our DFT code searched for a lower electronic state, with the net spin free. The atoms were held in that search, so it can miss a state that is lower only once they have moved. For the states that count it found none more than 0.03 eV lower.", "With r²SCAN, VASP also relaxed the states that are stable or nearly so in a larger supercell, of 128 atoms whose images lie 15.5 Å apart, and corrected them likewise. That changed their energies by −0.02 eV at +2, 0.00 eV at +1, +0.05 eV at 0 and −0.04 eV at −1. DD-RSH-CAM wasn't run in that cell, and its energies at those charges are given the same changes. Any other charge takes the change of the nearest one that was repeated.", "As the Fermi level rises through the gap, the defect's charge goes from +2 to +1, then 0. (+2/+1) lies 1.41 eV above the valence-band top and 1.08 eV below the conduction-band bottom. (+1/0) lies 1.81 eV above the valence-band top and 0.68 eV below the conduction-band bottom. No negative state was found to be stable in the gap (though the crossing (0/−1) lies only 0.11 eV inside the conduction band).", "That puts (+2/+1) 1.07 eV and (+1/0) 0.55 eV below HSE06's conduction-band bottom.", "At a charge of +2, it has 4 P at 2.49 Å, where Al had 4 P at 2.37 Å. At a charge of +1, with one unpaired electron and 64% of the atoms' spin on three P and one Sb, it has 4 P at 2.54 to 2.57 Å, where Al had 4 P at 2.37 Å. At a charge of 0, it has 4 P at 2.56 to 2.64 Å, where Al had 4 P at 2.37 Å, and lies 0.5 Å off the site.", "At a charge of −2 it can rearrange, but the best such structure that was found misses being stable by 0.60 eV where it comes nearest: it has 4 P at 2.60 to 3.01 Å, where Al had 4 P at 2.37 Å, and lies 0.9 Å off the site.", "The defect's own relaxation in DD-RSH-CAM gained 0.01 eV at +2, 0.01 eV at +1, 0.00 eV at 0, 0.01 eV at −1 and 0.02 eV at −2.", "At a charge of +1 the defect can capture a hole from the valence-band top, which frees 1.41 eV. The atoms then move, by 2.2 amu^½ Å in mass-weighted distance, and give 0.35 eV to phonons, so the emission peaks at 1.06 eV. Of that relaxation, 0.05 eV is the correction for the cell's size, mostly for the ions' polarisation beyond it. The motion and its forces are only those within the cell. By the forces that set off that motion, the phonons' mean energy is 41 meV, and so the Huang–Rhys factor is 8.4. That makes the band 0.28 eV wide at half its height in the cold, and 0.35 eV at 300 K. The two states' parabolas cross 0.81 eV up, which is the classical barrier to capture without light. Any error in DD-RSH-CAM's gap passes into these energies. Stiff modes rule the phonons' mean energy, so the Huang–Rhys factor is a lower bound. This hybrid's light, as it's calculated here, wasn't checked against measurement."]}, "run_times": ["HSE06 single point, with a search for lower states, in our DFT code, 2 runs (54 atoms): 39 to 66 s each on 8 vCPUs (AMD EPYC, Intel Xeon).", "HSE06 relaxation, with a search for lower states, in our DFT code, 6 runs (54 atoms): 26 to 428 s each on 8 vCPUs (AMD EPYC, Intel Xeon).", "HSE06 band edges of the host in our DFT code (2 atoms): 4 s on 16 vCPUs (AMD EPYC).", "DD-RSH-CAM single point, with a search for lower states, in our DFT code, 2 runs (54 atoms): 69 to 87 s each on 8 vCPUs (AMD EPYC, Intel Xeon).", "DD-RSH-CAM relaxation, with a search for lower states, in our DFT code, 6 runs (54 atoms): 34 to 569 s each on 8 vCPUs (AMD EPYC, Intel Xeon).", "DD-RSH-CAM band edges of the host in our DFT code (2 atoms): 5 s on 16 vCPUs (AMD EPYC).", "HSE06 single point of a reference in our DFT code, 2 runs (1 to 2 atoms): 11 to 18 s each on 8 vCPUs (AMD EPYC).", "r²SCAN single point, with a search for lower states, in our DFT code, 4 runs (54 atoms): 15 to 113 s each on 8 vCPUs (AMD EPYC, Intel Xeon).", "r²SCAN single point of a reference in our DFT code, 2 runs (1 to 2 atoms): 3 to 11 s each on 8 vCPUs (AMD EPYC, Intel Xeon).", "G₀W₀ of the host in our DFT code (2 atoms): 10 s on 16 vCPUs (Intel Xeon).", "G₀W₀ of a doped supercell in our DFT code, 2 runs (54 atoms): 63 to 269 s each on 16 vCPUs (Intel Xeon)."]}